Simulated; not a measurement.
{"formula": "Cs5AcO4", "space_group": "C2/m", "property": "effective masses", "method": {"name": "r²SCAN+rVV10 without spin–orbit coupling or phonons, as the bare bands' conductivity masses, averaged over each edge's carriers at 300 K", "program": "The DFT code and BoltzTraP2 26.3.1", "known_error": "In our tests against HSE06 with spin–orbit coupling, r²SCAN's mean masses were 8% off for the electrons of 12 semiconductors and 13% off for the holes of nine, which were mostly too light."}, "notes": ["A carrier's mass is the harmonic mean over directions.", "The distance to the next band is the least at one k-point, among the states within 0.1 eV of the edge.", "Spin–orbit coupling on its heavy atoms can change the masses markedly.", "Values are capped at 50 mₑ. A heavier mass is only rough, and the interpolation's noise can make it far too light.", "Coordinates of k are in the reciprocal axes of the conventional cell.", "The remaining notes are on the crystal's structure and ground state.", "The gap in r²SCAN+rVV10 is typically 20 to 30% too narrow, by our tests.", "With spin–orbit coupling a gap in r²SCAN+rVV10 is usually too narrow, so it needn't be nearer the real one than the gap without."], "structure": {"cell": {"a": 18.112, "b": 3.939, "c": 8.014, "beta": 103.45}, "sites": [["Cs", "2a", 0, 0, 0], ["Cs", "4i", 0.3348, 0, 0.6573], ["Cs", "4i", 0.3374, 0, 0.1818], ["Ac", "2c", 0, 0, 0.5], ["O", "4i", 0.1446, 0, 0.5727], ["O", "4i", 0.4955, 0, 0.2884]], "relaxed_in": "r²SCAN+rVV10", "starting_structure": "a calculated one from the Alexandria database"}, "values": {"electron_mass_mₑ": 0.45, "electron_masses_by_direction_mₑ": {"along b": 0.42, "at 6° from c": 0.43, "at 6° from the normal to the bc plane": 0.51}, "electron_density_of_states_mass_mₑ": 0.43, "effective_density_of_conduction_states_at_300_K_per_cm3": 7.2e+18, "conduction_bottom_at": "Γ", "distance_to_the_next_conduction_band_eV": 1.04, "hole_mass_mₑ": 1.4, "hole_masses_by_direction_mₑ": {"along b": 0.84, "along c": 1.1, "normal to the bc plane": "over 50"}, "hole_density_of_states_mass_mₑ": 3.4, "effective_density_of_valence_states_at_300_K_per_cm3": 1.6e+20, "valence_top_at": "zone-boundary point k = (0.5, 0.5, 0)", "distance_to_the_next_valence_band_eV": 0.04}, "ground_state": {"method": "r²SCAN+rVV10", "program": "dft", "energy_above_hull_meV_per_atom": 17, "magnetic_order": "none"}, "notes_on_the_results": {"notes": ["Holes, whose edge lies at the zone-boundary point k = (0.5, 0.5, 0): 0.84 mₑ along b, 1.09 along c and 59 normal to the bc plane, with a harmonic mean of 1.41. Their density-of-states mass, with all bands and valleys, is 3.40 mₑ. At the edge's own wavevector, the next band lies 0.05 eV lower. Among the states within 0.1 eV of the edge, that vertical distance falls to about 0.04 eV."]}, "run_times": {"this_property": ["r²SCAN+rVV10 single point with band energies, 5 runs (10 atoms, 36 k-points): from 16 s (bands at 64 k-points) to 42 s (bands at 320 k-points) on 16 vCPUs (Intel Xeon), summing to 2.5 min.", "BoltzTraP2, band interpolation and Boltzmann transport (10 atoms, 6 bands, 595 irreducible k-points): 4 s on 4 vCPUs (AMD EPYC).", "Together these used 41 vCPU-minutes."]}}